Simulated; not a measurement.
{"step": "CH2CHCHCH2* + O* → CH2CHCCH2* + OH*", "face": "Ru(10-15)", "about": "Part of a network of reactions for the thermal atomic layer deposition of Ru on itself. The slab was cut from the crystal at rev-vdW-DF2's lattice (a = 2.711, c = 4.276 Å), and is 7.2 Å thick, with its lowest 50% of atoms held. It has narrow (0001) terraces, between steps of both close-packed sorts. In rev-vdW-DF2's tests of this slab with Cl, CO and an adatom, a finer k-mesh than the energies' moved an energy of adsorption by up to 0.01 eV (0.6%), a wider cell (where the site was the same) by 0.01 eV (0.6%), and more held layers by 0.13 eV (7.0%), where the percentages are of those energies' mean size.", "method": "Plane-wave PAW DFT in our DFT code. rev-vdW-DF2 made the structures and vibrations, from starts that learned potentials proposed, and r²SCAN+rVV10, optB88-vdW and RPBE are single points on those structures. optB88-vdW is close kin to rev-vdW-DF2, so their agreement shows little, and RPBE has no dispersion, so it binds large fragments too weakly. A star marks what is adsorbed. Each fragment is alone in its cell on a clean face, where a film that grows is crowded and rough. Energies are electronic, with no zero-point energy unless they say so. The slab is Ru80, with its lowest 40 atoms held, in a cell of 1.35 nm² by 22.5 Å, with a dipole correction. Its k-mesh is 2×2 shifted for structures and 3×3 for energies, which are extrapolated from a Gaussian smearing of 0.2 eV. Each energy had a search for lower electronic states. rev-vdW-DF2's also tested for a magnet, and the other methods have spin only where it found one. Wavenumbers are with the slab held still, so by the reduced mass the stretch of a bond to one of its atoms is too low, by up to about half where that atom is much the lighter. Reactants and products are each at their lowest found, and apart, from runs that aren't among those timed here. Atoms count as bonded within 1.22 times the sum of their covalent radii plus 0.1 Å, and hollows of different stacking aren't told apart.", "search": "The learned potential PET-MAD began 18 scans and 40 guesses with the bonds half made, and refined the lowest, which it also tried at 24 other places. Another learned potential climbed from 32 copies of the lowest tops. DFT tried 3 of the lowest paths, and a lower one may exist. Moves between sites and conformers are taken to be faster than the step. One calculator jumped between all these structures, which is the likely cause of any warning on its trajectory's energy.", "known_errors": ["Against 15 barriers of small molecules on Ru, Rh, Ir and NiAl, derived from measurements (three are those of functionals that match molecular beams, one of them RPBE), the mean absolute error was 0.41 eV (46% of the mean size) in rev-vdW-DF2, 0.50 (55%) in r²SCAN+rVV10, 0.35 (39%) in optB88-vdW and 0.16 (18%) in RPBE. On average rev-vdW-DF2 put the 7 from the gas 0.56 eV (77%) too low, the 5 splittings on the surface 0.29 eV (31%) too low and the 3 recombinations 0.28 eV (22%) too high. In rev-vdW-DF2, 29 differences between them of over 0.2 eV (0.87 on average) were 58% off, and 86% had the right sign. So rev-vdW-DF2 missed our pass mark (0.2 eV and 25%, with differences under 50% off and 85% right in sign). RPBE met it. Trends between faces are barely tested. No measured case had a halogen, a precursor or a large ligand, or was on Mo or a silicide.", "A random 162 steps were searched again on PET-MAD alone, about three times as hard and from another seed. In rev-vdW-DF2 its top was over 0.1 eV lower (about 14% of a typical barrier) in 24, and that much higher in 11. Only 10 of the lower ones were converged saddles that lead to the products, and those were at most 0.5 eV lower.", "As a test of the program alone, VASP made r²SCAN+rVV10 single points on the same structures for 1099 steps of smaller fragments without spin. Its barriers differed from our DFT code's by a mean 0.004 eV (0.6% of their mean size), and by at most 0.03."], "outcome": "The top is a saddle that was converged on DFT's forces, with a negative curvature along its mode. DFT relaxations from its two sides gave the structures before and after it. Those could stop at 0.05 eV/Å, so either may be a shelf and no true minimum.", "top_above_the_reactants_eV": {"rev-vdW-DF2": 2.04, "r²SCAN+rVV10": 2.11, "optB88-vdW": 2.15, "RPBE": 2.47, "range": "0.43 eV, 20% of their mean size (0.11 eV without RPBE)"}, "reaction_energy_eV": {"rev-vdW-DF2": 0.66, "r²SCAN+rVV10": 0.65, "optB88-vdW": 0.8, "RPBE": 0.88, "range": "0.23 eV, 31% of their mean size (0.15 eV without RPBE)", "signs": "agree"}, "rates": {"about": "By transition-state theory, at kT/h over the highest in free energy of the top and the two sides, with no tunnelling, diffusion or count of equivalent paths. Where two fragments meet, a constant is per site, and is to be multiplied by both coverages. The adsorbate's atoms vibrate harmonically on a rigid slab, with imaginary modes and those under 50 cm⁻¹ raised to that, which understates the entropy of what is loosely bound.", "°C": [200, 300, 400], "forward": {"rev-vdW-DF2_zero_point_change_to_the_top_eV": -0.21, "rev-vdW-DF2_prefactor_over_the_top_at_300_°C_per_s": "4.2e+12", "log10_rate_constant_per_s": {"rev-vdW-DF2": [-6.9, -3.5, -1.0], "r²SCAN+rVV10": [-7.6, -4.0, -1.5], "optB88-vdW": [-8.1, -4.4, -1.8], "RPBE": [-11.5, -7.2, -4.2], "range": [4.6, 3.7, 3.2], "range_without_RPBE": [1.2, 0.9, 0.8]}}, "backward": {"rev-vdW-DF2_zero_point_change_to_the_top_eV": -0.14, "rev-vdW-DF2_prefactor_over_the_top_at_300_°C_per_s": "5.7e+12", "log10_rate_constant_per_s": {"rev-vdW-DF2": [-0.4, 1.9, 3.5], "r²SCAN+rVV10": [-1.3, 1.2, 2.9], "optB88-vdW": [-0.1, 2.2, 3.8], "RPBE": [-2.7, 0.0, 1.9], "range": [2.6, 2.2, 1.9], "range_without_RPBE": [1.2, 1.0, 0.9]}}}, "in_rev-vdW-DF2": {"apart": {"CH2CHCHCH2*": "C to 1 Ru (×2); C to 2 Ru (×2)", "O*": "O to 2 Ru", "CH2CHCCH2*": "C to 1 Ru (×2); C to 3 Ru; C to 2 Ru; H to 1 Ru", "OH*": "O to 2 Ru"}, "along_the_path": {"before": {"eV_against_the_top_on_the_structures_mesh": -1.51, "parting_C6–H7_Å": 1.1, "forming_H7–O11_Å": 2.95, "bonded": "C to 1 Ru (×2); C to 2 Ru (×2); O to 3 Ru"}, "top": {"eV_against_the_top_on_the_structures_mesh": 0.0, "parting_C6–H7_Å": 1.42, "forming_H7–O11_Å": 1.21, "bonded": "C to 1 Ru (×2); C to 2 Ru (×2); O to 2 Ru"}, "after": {"eV_against_the_top_on_the_structures_mesh": -0.48, "parting_C6–H7_Å": 3.04, "forming_H7–O11_Å": 0.98, "bonded": "C to 1 Ru (×2); C to 2 Ru (×2); O to 3 Ru"}}, "at_the_top": {"bonds_to_the_slab_Å": {"C1–Ru(s)": [2.14], "C4–Ru(s)": [2.37], "C6–Ru(s)": [2.1, 2.46], "C8–Ru(s)": [2.32, 2.33], "O11–Ru(s)": [2.09, 2.09]}, "own_bonds_Å": {"C1–C4": 1.44, "C4–C6": 1.46, "C6–C8": 1.47, "H7–O11": 1.21}, "bader_charge_e": -1.25, "bader_charges_e": {"C1": -0.17, "C4": -0.12, "C6": -0.35, "C8": -0.26, "O11": -0.95}, "work_function_eV": {"clean": 4.87, "with_it": 4.62}, "d_band_centre_of_the_bonded_atoms_when_clean_eV": -1.43, "largest_move_of_a_slab_atom_Å": 0.08, "wavenumbers_cm-1": "1348i 107 117 172 263 284 303 318 375 426 473 488 559 604 628 818 858 877 902 1003 1043 1096 1140 1156 1211 1344 1351 1401 2793 2919 2977 2979 3016", "structure_Å": "C1 0.00 0.00 1.46; H2 -1.04 0.12 1.12; H3 0.27 0.71 2.26; C4 0.51 -1.34 1.60; H5 1.23 -1.49 2.42; C6 -0.01 -2.55 0.98; H7 -1.43 -2.67 0.93; C8 0.70 -3.78 1.36; H9 1.21 -3.78 2.34; H10 0.10 -4.71 1.19; O11 -2.62 -2.81 0.85; Ru(s) 1.41 0.35 -0.12; Ru(s) 1.76 -2.36 -0.13; Ru(s) -0.57 -2.58 -1.41; Ru(s) 2.00 -5.03 -0.10; Ru(s) -2.95 -1.50 -0.75; Ru(s) -2.65 -4.16 -0.74"}}, "run_times": ["a search for a fragment's poses with the learned potential PET-MAD (90 atoms): 437 s on 16 vCPUs (AMD EPYC).", "a search for a step's saddles with the learned potential PET-MAD (91 atoms): 647 s on 16 vCPUs (AMD EPYC).", "rev-vdW-DF2 search for a saddle and its ends in our DFT code, with the learned potential PET-MAD choosing the steps (91 atoms): 1,076 s on 16 vCPUs (AMD EPYC).", "rev-vdW-DF2 relaxation of a slab in our DFT code (80 atoms): 45 s on 16 vCPUs (AMD EPYC).", "rev-vdW-DF2 single point on a slab in our DFT code, with a search for lower electronic states, 3 runs (80 to 91 atoms): 29 to 461 s each on 16 vCPUs (AMD EPYC).", "r²SCAN+rVV10 single point on a slab in our DFT code, with a search for lower electronic states, 2 runs (80 to 91 atoms): 156 to 228 s each on 16 vCPUs (AMD EPYC).", "optB88-vdW single point on a slab in our DFT code, with a search for lower electronic states, 2 runs (80 to 91 atoms): 54 to 74 s each on 16 vCPUs (AMD EPYC).", "RPBE single point on a slab in our DFT code, with a search for lower electronic states, 2 runs (80 to 91 atoms): 37 to 63 s each on 16 vCPUs (AMD EPYC, Intel Xeon).", "searches for saddles and their ends with a learned potential, and not DFT (91 atoms): 19 s on one shared H100.", "rev-vdW-DF2 force constants of an adsorbate by finite differences in our DFT code, 2 runs (91 atoms): 728 to 1,562 s each on 16 vCPUs (AMD EPYC, Intel Xeon)."]}